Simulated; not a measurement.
{"formula": "Tl4Y3PuSe8", "space_group": "R-3m", "property": "electric field gradients and quadrupole couplings", "method": {"name": "r²SCAN+rVV10", "program": "dft", "known_error": "In our tests on 74 crystals, none a known magnet or with a U, 83 quadrupole couplings lay typically 10% from the measured ones, but small ones can be far off, and in four salts with nearly degenerate d orbitals Fe's Mössbauer splittings were mostly 1.6 to 3 times too large."}, "notes": ["The gradients are for atoms at rest. Vzz is the tensor's principal value of largest size. A site's number counts its element's sites in the structure's order.", "Spin–orbit coupling is left out, which can move the gradients at and beside Tl and Pu. In our tests it moved some heavy elements' by next to nothing, and Bi's in Bi₂Se₃ by over half.", "We haven't compared a gradient at Tl1 and Tl2 with measurement, so the known error doesn't cover it.", "The remaining notes are on the crystal's structure and ground state.", "A partly filled 5f shell has several states in r²SCAN, and a calculation can end in one that is up to 0.1 eV per atom above the lowest, with another gap and another ranking of the magnetic orders.", "r²SCAN puts the filled 5f levels of plutonium too high and the empty ones too low, so the real gap may be much wider than r²SCAN's.", "With spin–orbit coupling a gap in r²SCAN+rVV10 is usually too narrow, so it needn't be nearer the real one than the gap without.", "r²SCAN+rVV10 can choose the wrong magnetic order, or give one to a crystal that really has none."], "caution": "Some of these results are doubtful; see the notes after them.", "values": {"sites": {"Tl1": {"Vzz_1e21_V_per_m2": -6.37, "asymmetry": 0.1}, "Tl2": {"Vzz_1e21_V_per_m2": -5.58, "asymmetry": 0.02}, "Y": {"Vzz_1e21_V_per_m2": 1.0, "asymmetry": 0.27}, "Pu": {"Vzz_1e21_V_per_m2": null}, "Se1": {"Vzz_1e21_V_per_m2": 2.01, "asymmetry": 0.05, "Vzz_axis": "along c"}, "Se2": {"Vzz_1e21_V_per_m2": 3.41, "asymmetry": 0.94}}}, "structure": {"cell": {"a": 8.341, "c": 23.008}, "sites": [["Tl", "3a", 0, 0, 0], ["Tl", "9e", 0.5, 0, 0], ["Y", "9d", 0.5, 0, 0.5], ["Pu", "3b", 0, 0, 0.5], ["Se", "6c", 0, 0, 0.2354], ["Se", "18h", 0.1643, 0.8357, 0.0976]], "relaxed_in": "r²SCAN+rVV10", "starting_structure": "a calculated one from the Alexandria database"}, "ground_state": {"method": "r²SCAN+rVV10", "program": "dft", "energy_above_hull_meV_per_atom": 0, "magnetic_order": "antiferromagnetic"}, "notes_on_the_results": {"notes": ["In 10²¹ V/m², Vzz comes out as +9.25 (asymmetry 0.63) at Pu. That isn't given as a value, since the f shell may be partly filled, and this calculation can't be relied on for which of its orbitals are filled.", "By Löwdin's projections, Se1's p orbital along the axis of Vzz holds 1.55 electrons, and the two across it 1.59 each on average; Se2's p orbital along the axis of Vzz holds 1.52 electrons, and the two across it 1.56 each on average. These counts move charge from anions to cations, so they compare only between sites with like neighbours, and to about 0.03 electron. In our tests an imbalance of under 0.2 electron followed the gradient poorly.", "The gradients are those of the magnetic state, whose order, uneven filling of the orbitals or slight distortion can give a site a gradient or an asymmetry that the structure's symmetry forbids. Where it makes a site's atoms differ, the largest is given. Vzz runs from +3.21 to +3.41 at Se2.", "Where the asymmetry is near 1, Vzz's sign and axis say little.", "The remaining notes are on the crystal's structure and ground state.", "The ground state's moments on plutonium are the spins alone, without the orbital moments that spin–orbit coupling brings. The real moments on plutonium, and their order, may be quite different, or they may vanish.", "The ground state's band edges weren't searched for again with spin–orbit coupling, so its gap with that may be too wide."]}, "run_times": {"this_property": ["r²SCAN+rVV10 single point with electric field gradients (32 atoms, 50 k-points, spin-polarised): 3.4 min on 16 vCPUs (Intel Xeon).", "r²SCAN+rVV10 single point (32 atoms, 50 k-points, spin-polarised): 3.8 min on 16 vCPUs (Intel Xeon).", "Together these used 1.9 vCPU-hours."]}}